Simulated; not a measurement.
{"material": "amorphous Mo₇₅Si₂₅", "family": "amorphous metals", "design": {"base": "Mo", "second": "Si", "second_percent": 25, "third": null, "third_percent": 0, "fourth": null, "fourth_percent": 0}, "nominal_atomic_percent": {"Mo": 75.0, "Si": 25.0}, "method": "One cell of this glass, which learned potentials quenched from the melt and DFT then relaxed. One cell's values scatter about the glass's. So fast a quench leaves more disorder than a real glass has, and the composition may really crystallise or unmix. VASP then calculated the cells in r²SCAN at one k-point, without spin. A cell counts as relaxed if no force is over 0.15 eV/Å. A learned potential proposes how the ions follow a strain, and directions in which it slides are pinned. That can leave one cell's modulus a fifth too high. The moduli are Voigt's averages, an upper bound. Neighbours are counted within the mean of their solid-angle shells, and their means are over the atoms. The mean bond length averages each kind of bond's median. The formation energy is from the elements' crystals and molecules, whose runs had their own cutoff and k-meshes, with no correction.", "check_against_measurements": {"summary": "Against measurements on amorphous metals, this method's mean error, and its root-mean-square error in a change, were: density 3% high and 9% (31 cases); Young's modulus 9% low and 17% (58 cases, and 2 with no value). Over amorphous materials of all sorts, they were 1% high and 2% for 50 bond lengths, and 1% high and 13% for 53 coordination numbers. No formation energy or thermal conductivity was compared. Magnetisations were compared almost only for alloys rich in Fe, Co and Ni. The spins start parallel, so a dilute alloy can keep a moment here and really be no ferromagnet, as Co₄₅Y₅₅ did, with 0.12 T.", "properties": {"density": {"bar": "missed, with an error in a change of 9%, against a bar of 5.5% and 80% for predicting no change", "least_change_taken_as_resolved": "10%"}, "Young's modulus": {"bar": "missed, with an error in a change of 17% (20% among films), against a bar of 11% and 81% for predicting no change", "least_change_taken_as_resolved": "22%"}}}, "caution": "Some of these results are doubtful; see the notes after them.", "atoms_in_the_cell": {"Mo": 75, "Si": 25}, "density_g_per_cm3": 8.658, "mean_coordination": 12.42, "mean_bond_length_angstrom": 2.815, "formation_energy_ev_per_atom": -0.009, "failures": ["It gave no elastic constants. The learned potential, which proposes the ions' moves, kept sliding into other minima."], "structure_from_the_learned_potential": {"cubic_cell_side_angstrom": 11.502, "positions_angstrom": {"Mo": [[9.603, 3.717, 7.097], [6.313, 6.644, 6.005], [6.562, 4.682, 3.74], [2.36, 0.772, 3.034], [3.218, 9.962, 2.887], [10.487, 11.083, 8.456], [9.225, 5.636, 11.173], [11.162, 1.243, 3.935], [4.946, 6.561, 11.371], [4.441, 4.49, 6.404], [0.93, 10.804, 5.674], [7.479, 0.061, 1.273], [3.988, 1.585, 10.061], [6.693, 2.022, 2.88], [5.853, 2.192, 5.644], [2.506, 2.913, 0.765], [0.362, 0.941, 1.339], [10.791, 3.566, 2.22], [2.12, 5.389, 11.033], [10.984, 2.185, 8.79], [1.802, 8.33, 4.341], [4.041, 6.354, 4.155], [11.115, 5.039, 9.422], [11.312, 4.167, 4.936], [2.462, 9.187, 6.958], [4.791, 8.812, 4.939], [4.367, 9.591, 0.543], [10.923, 8.505, 6.648], [3.055, 7.971, 9.778], [11.076, 1.658, 6.327], [5.543, 6.351, 8.607], [8.333, 5.493, 8.375], [5.48, 9.135, 7.587], [1.809, 0.84, 7.903], [10.157, 8.996, 4.074], [1.728, 6.385, 6.019], [9.536, 5.851, 2.82], [3.872, 11.311, 6.354], [2.686, 7.417, 1.255], [5.931, 10.3, 3.172], [5.892, 0.603, 8.059], [0.274, 8.086, 2.106], [8.852, 3.326, 9.879], [6.788, 8.758, 0.782], [6.485, 3.212, 8.387], [10.965, 9.896, 11.077], [8.306, 0.255, 4.222], [8.585, 10.164, 10.618], [10.038, 10.707, 1.812], [6.158, 10.988, 10.332], [1.446, 5.531, 2.927], [4.877, 0.988, 1.477], [8.73, 3.175, 4.332], [6.638, 2.012, 10.864], [1.153, 3.971, 7.276], [7.774, 9.047, 5.401], [8.219, 3.589, 1.263], [1.821, 9.663, 0.152], [7.167, 7.39, 3.455], [4.354, 4.063, 9.923], [9.345, 7.944, 0.999], [3.554, 10.568, 9.364], [4.067, 3.319, 3.383], [8.909, 6.226, 5.414], [5.42, 3.66, 0.922], [9.647, 1.069, 11.185], [8.044, 10.124, 7.98], [7.595, 7.445, 10.133], [7.103, 6.018, 1.291], [10.062, 7.941, 9.263], [1.056, 0.681, 10.352], [1.07, 7.034, 8.46], [2.475, 1.959, 5.484], [8.386, 1.307, 6.691], [11.311, 3.26, 11.299]], "Si": [[8.081, 7.741, 7.488], [1.064, 9.746, 8.986], [3.045, 5.573, 8.441], [3.981, 7.176, 6.708], [6.797, 4.831, 10.487], [6.369, 11.048, 5.801], [9.27, 1.578, 2.293], [4.602, 0.836, 4.025], [10.781, 5.957, 7.057], [7.222, 4.277, 6.194], [11.429, 5.719, 0.926], [4.952, 7.89, 2.36], [9.839, 10.779, 5.977], [1.843, 3.099, 9.654], [8.168, 9.54, 2.767], [11.259, 6.761, 4.482], [3.989, 2.277, 7.588], [2.846, 0.327, 0.503], [1.454, 2.99, 3.19], [0.547, 7.53, 10.893], [2.43, 4.364, 4.952], [0.659, 10.396, 3.142], [8.231, 0.934, 9.141], [5.429, 8.646, 9.998], [3.752, 5.228, 1.744]]}}, "structure_relaxed_by_dft": {"cubic_cell_side_angstrom": 11.485, "positions_angstrom": {"Mo": [[9.605, 3.724, 7.024], [6.239, 6.589, 6.051], [6.505, 4.593, 3.715], [2.388, 0.818, 3.043], [3.398, 10.028, 3.093], [10.499, 11.061, 8.471], [9.232, 5.504, 11.077], [11.094, 1.092, 3.909], [4.941, 6.556, 11.399], [4.423, 4.48, 6.398], [0.991, 10.846, 5.579], [7.397, 11.418, 1.332], [3.977, 1.586, 10.053], [6.705, 2.017, 2.927], [5.764, 2.181, 5.663], [2.511, 2.89, 0.768], [0.367, 0.953, 1.331], [10.622, 3.583, 2.199], [2.066, 5.4, 11.063], [11.005, 2.198, 8.74], [1.773, 8.314, 4.342], [3.947, 6.353, 4.142], [11.12, 5.002, 9.356], [11.257, 4.153, 4.936], [2.467, 9.205, 6.939], [4.767, 8.862, 5.005], [4.427, 9.663, 0.633], [11.01, 8.559, 6.67], [3.057, 7.919, 9.867], [11.095, 1.646, 6.312], [5.491, 6.384, 8.648], [8.352, 5.519, 8.338], [5.512, 9.089, 7.61], [1.889, 0.742, 7.909], [10.354, 9.275, 4.201], [1.716, 6.395, 6.011], [9.446, 5.847, 2.811], [3.871, 11.328, 6.271], [2.63, 7.485, 1.351], [6.078, 10.23, 3.229], [5.835, 0.604, 8.02], [0.121, 8.042, 2.084], [8.832, 3.297, 9.753], [6.853, 8.721, 0.831], [6.449, 3.241, 8.332], [10.984, 9.97, 11.059], [8.36, 0.248, 4.23], [8.594, 10.155, 10.539], [9.969, 10.583, 1.828], [6.148, 11.032, 10.371], [1.375, 5.526, 2.901], [4.915, 1.041, 1.453], [8.769, 3.141, 4.271], [6.569, 2.075, 10.795], [1.155, 3.977, 7.253], [7.877, 8.986, 5.361], [8.135, 3.554, 1.225], [1.829, 9.7, 0.232], [6.846, 7.163, 3.658], [4.343, 4.068, 9.846], [9.517, 7.849, 0.618], [3.56, 10.524, 9.35], [4.049, 3.34, 3.36], [8.894, 6.307, 5.39], [5.402, 3.755, 0.953], [9.671, 1.078, 11.168], [8.044, 10.134, 7.955], [7.562, 7.407, 10.146], [7.156, 6.054, 1.292], [10.053, 7.93, 9.2], [1.104, 0.705, 10.343], [1.081, 7.021, 8.48], [2.416, 2.02, 5.41], [8.313, 1.326, 6.708], [11.337, 3.253, 11.253]], "Si": [[7.985, 7.752, 7.496], [1.049, 9.672, 8.994], [3.009, 5.561, 8.44], [3.924, 7.198, 6.742], [6.776, 4.842, 10.445], [6.427, 10.968, 5.81], [9.224, 1.493, 2.202], [4.641, 0.814, 3.97], [10.735, 6.011, 7.045], [7.261, 4.227, 6.135], [11.365, 5.716, 0.881], [4.916, 7.873, 2.335], [9.833, 10.828, 6.059], [1.878, 3.124, 9.647], [8.317, 9.07, 2.818], [11.198, 6.805, 4.45], [3.919, 2.308, 7.586], [2.881, 0.344, 0.529], [1.359, 3.0, 3.151], [0.565, 7.557, 10.894], [2.393, 4.391, 4.909], [0.794, 10.351, 2.968], [8.168, 0.906, 9.159], [5.426, 8.672, 10.043], [3.627, 5.22, 1.697]]}}, "notes_on_the_results": {"known_limit": "This method's moduli of metallic glasses are probably too high for r²SCAN, because DFT's stresses are taken along the ions' moves that a learned potential proposes. "}, "run_times": ["melt and quench on the learned potential PET-MAD-S 1.6 (with VASP's single points, to correct its pressure), 6 runs (100 atoms): 6,783 to 8,007 s each on 4 vCPUs (AMD EPYC).", "r²SCAN relaxation in VASP, 6 runs (100 atoms): 1,071 to 1,689 s each on 16 vCPUs (AMD EPYC, Intel Xeon).", "r²SCAN elastic constants in VASP, 4 runs (100 atoms): 1,524 to 2,049 s each on 16 vCPUs (AMD EPYC).", "r²SCAN elastic constants in VASP, with no result, 2 runs: 402 to 1,948 s each on 16 vCPUs (AMD EPYC, Intel Xeon)."]}